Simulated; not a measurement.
{"material": "amorphous Zn₄₀Sn₂₃Al₂₁In₁₆ oxide", "nominal_atomic_percent": {"Al": 8.7, "In": 6.63, "O": 58.59, "Sn": 9.52, "Zn": 16.56}, "how_its_cells_were_made": "The learned potential PET-MAD-S 1.6 cooled 6 melts of about 102 atoms (starting temperature 3200 to 4000 K) at 71 to 88 K/ps, with its pressure corrected to DFT's, to 45% of their starting temperature, and then to 300 K in a few ps. VASP, in r²SCAN+rVV10 without spin, then relaxed each glass's atoms and volume at 0 K. Springs kept the hot anions from pairing. So fast a quench leaves more disorder than a real glass has, and the composition may really crystallise or unmix.", "cell": "Number 6 of 6. One cell's values scatter about the glass's.", "atoms_in_the_cell": {"Al": 9, "In": 7, "O": 61, "Sn": 10, "Zn": 17}, "structure": {"method": "A learned potential's quench, last relaxed in r²SCAN+rVV10 by our DFT code.", "cubic_cell_side_angstrom": 10.783, "positions_angstrom": {"Al": [[7.22, 5.48, 7.53], [9.33, 9.57, 7.35], [2.95, 1.29, 6.98], [9.37, 7.23, 2.46], [9.31, 7.2, 5.52], [1.13, 8.53, 6.12], [10.02, 9.31, 10.31], [8.46, 4.76, 5.04], [5.5, 4.79, 4.62]], "In": [[1.13, 7.15, 0.38], [0.91, 5.76, 3.91], [1.78, 3.7, 1.68], [7.91, 7.18, 10.7], [1.65, 4.07, 9.4], [9.17, 10.74, 2.3], [0.58, 3.49, 6.69]], "O": [[3.29, 0.1, 0.57], [5.62, 10.76, 10.56], [0.31, 9.39, 7.36], [3.34, 5.49, 8.4], [6.13, 8.04, 10.24], [10.68, 4.22, 2.66], [8.07, 6.2, 9.0], [6.64, 10.19, 7.79], [10.08, 0.88, 4.1], [0.28, 7.18, 5.5], [9.32, 0.48, 6.95], [2.73, 8.11, 6.71], [5.79, 4.76, 8.71], [8.06, 3.66, 3.5], [2.82, 8.1, 1.32], [8.85, 9.11, 8.96], [5.29, 8.56, 2.13], [0.48, 5.12, 8.07], [6.86, 3.64, 0.73], [5.16, 2.15, 8.6], [1.47, 9.57, 4.77], [3.72, 8.24, 9.53], [4.69, 5.88, 0.58], [5.96, 6.9, 7.47], [8.05, 1.54, 9.54], [2.47, 0.38, 8.51], [1.45, 1.45, 5.98], [0.42, 7.22, 2.53], [10.63, 0.22, 10.04], [8.56, 8.71, 6.03], [2.55, 2.97, 7.9], [3.86, 2.86, 1.07], [9.16, 6.2, 4.05], [5.18, 3.29, 3.58], [5.58, 5.75, 3.13], [7.1, 1.64, 5.83], [8.02, 3.84, 8.02], [2.11, 2.36, 3.3], [2.83, 5.21, 2.85], [1.69, 5.24, 0.25], [8.5, 9.98, 0.46], [3.12, 7.7, 4.02], [10.63, 2.41, 8.38], [9.81, 7.8, 0.56], [9.58, 4.07, 10.56], [9.32, 2.01, 1.48], [9.63, 3.49, 5.56], [3.36, 0.01, 3.6], [6.81, 4.67, 5.71], [0.94, 8.76, 9.96], [1.17, 2.43, 0.09], [8.3, 6.03, 1.61], [4.23, 5.01, 5.81], [8.68, 5.93, 6.49], [8.65, 8.73, 3.01], [5.74, 8.88, 4.99], [3.98, 10.66, 6.46], [7.38, 0.32, 3.44], [4.15, 2.39, 6.09], [1.74, 4.67, 5.43], [0.72, 10.49, 2.2]], "Sn": [[8.71, 4.06, 1.59], [5.21, 4.21, 1.66], [4.51, 9.18, 0.38], [9.91, 2.09, 10.28], [4.91, 6.61, 9.23], [4.05, 6.89, 2.42], [3.8, 9.33, 5.02], [4.39, 3.82, 7.55], [7.33, 10.44, 9.64], [1.33, 0.65, 4.06]], "Zn": [[6.52, 8.56, 6.75], [8.41, 0.27, 5.19], [0.47, 0.6, 7.95], [2.32, 9.18, 8.58], [9.93, 2.75, 3.77], [1.42, 0.34, 0.4], [8.5, 2.25, 7.14], [6.73, 2.11, 3.99], [3.69, 1.27, 2.2], [5.69, 0.87, 6.86], [9.52, 5.0, 8.75], [1.63, 8.8, 2.84], [4.06, 1.11, 9.8], [2.76, 6.14, 6.56], [6.84, 3.15, 9.5], [3.16, 3.41, 4.66], [6.75, 9.18, 3.34]]}}, "density": {"method": "The volume that VASP's r²SCAN+rVV10 gave after the learned potential's quench.", "known_error": "It was 4% from the measured density (root mean square) in 45 oxide glasses and dense films.", "g_per_cm3": 5.72}, "thermal_conductivity": {"method": "Calculated by the harmonic theory of Allen and Feldman, in r²SCAN+rVV10 without spin, by our plane-wave PAW DFT code. That relaxed the cell's atoms again at its volume, to 0.003 eV/Å, and found its force constants by perturbation theory, at 500 eV and Γ. They were interpolated to 4×4×4 wavevectors, with the long-ranged forces of the Born charges. A mode's diffusivity sums its couplings to the others by the heat flux, and we gave that sum's delta function a Gaussian's standard deviation of 1.1 meV, which is four spacings of the lower half of the modes. The modes have Bose–Einstein statistics, and the structure is frozen at every temperature. Anharmonicity, the long free paths of sound waves, any electrons' heat and a film's interfaces are left out.", "known_error": "It usually reads low, and it failed its check on films. For about 55 bulk oxide glasses at room temperature, it gave a median 0.8 of the measured value, and 0.65 to 1.1 for eight in ten. About a quarter of those were measured as diffusivities, which we multiplied by our own heat capacities. For 19 oxide and nitride films the median was 0.8 too, but that range was 0.5 to 1.6, and it predicted the changes between one laboratory's films no better than assuming none. In–Zn and In–Ga–Zn oxides read 0.45 to 0.75, and no oxide of Hf or Zr could be checked. Other temperatures are nearly unchecked, and the cold values can be much lower still, as Si₃N₄'s was at 100 K.", "at_300_k_w_per_m_k": 0.806, "along_x_y_and_z_at_300_k_w_per_m_k": [0.768, 0.838, 0.811], "by_temperature_w_per_m_k": {"100 K": 0.425, "150 K": 0.574, "200 K": 0.679, "250 K": 0.753, "300 K": 0.806, "400 K": 0.87, "500 K": 0.905, "600 K": 0.926}}, "dielectric_response": {"method": "Perturbation theory in r²SCAN+rVV10 by our DFT code, on a shifted 2×2×2 mesh, with the ions' part from the harmonic modes at Γ. One soft mode can dominate that part in a cell.", "known_error": "These weren't themselves checked against measurements. In 356 oxide cells both constants were a median 2% above those of a method in VASP, whose static constant erred by about 25% against measured oxides. That one was 1.6 to 1.8 times too high for five of nine films with much La or Zr, and only 0.4 to 0.6 of the four highest measured constants, those of Nb₂O₅, SrTa₂O₆, LaLuO₃ and a bismuth borate.", "electronic_dielectric_constant": 3.96, "static_dielectric_constant": 15.9, "mean_born_charges_e": {"Al": 2.82, "In": 3.21, "O": -2.04, "Sn": 3.94, "Zn": 2.19}}, "run_times": ["r²SCAN+rVV10 relaxation, perturbation theory with a field and Allen–Feldman sums in our DFT code (104 atoms): 721 s on 16 vCPUs (AMD EPYC)."]}